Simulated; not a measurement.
{"step": "CH3OH* → CH3* + OH*", "covered_by": "acac*, 3 in the cell, or 1.8 a nm²", "abbreviations": {"acac": "acetylacetonate, C5H7O2"}, "face": "Ru(10-15)", "about": "Part of a network of reactions for the thermal atomic layer deposition of Ru on itself. The slab was cut from the crystal at rev-vdW-DF2's lattice (a = 2.711, c = 4.276 Å), and is 7.2 Å thick, with its lowest 50% of atoms held. It has narrow (0001) terraces, between steps of both close-packed sorts. In rev-vdW-DF2's tests of this slab with Cl, CO and an adatom, a finer k-mesh than the energies' moved an energy of adsorption by up to 0.01 eV (0.6%), a wider cell (where the site was the same) by 0.01 eV (0.6%), and more held layers by 0.13 eV (7.0%), where the percentages are of those energies' mean size.", "method": "Plane-wave PAW DFT in our DFT code. rev-vdW-DF2 made the structures and vibrations, from starts that learned potentials proposed, and r²SCAN+rVV10, optB88-vdW and RPBE are single points on those structures. optB88-vdW is close kin to rev-vdW-DF2, so their agreement shows little. RPBE has no dispersion, so it binds large fragments too weakly, to the slab and to each other. A star marks what is adsorbed. Energies are electronic, with no zero-point energy unless they say so. PET-MAD ran with D3 dispersion. The slab is Ru100, with its lowest 50 atoms held, in a cell of 1.69 nm² by 25 Å, with a dipole correction. Its k-mesh is 2×2 shifted for structures and 2×2 shifted for energies, which are extrapolated from a Gaussian smearing of 0.2 eV. Each energy had a search for lower electronic states. rev-vdW-DF2's also tested for a magnet, and the other methods have spin only where it found one. In a bond or a structure the slab's atoms are marked (s) and the layer's (l), and z is from the slab's highest atom under the layer alone. Atoms count as bonded within 1.22 times the sum of their covalent radii plus 0.1 Å, and hollows of different stacking aren't told apart. Wavenumbers are with the slab held still, so by the reduced mass the stretch of a bond to one of its atoms is too low, by up to about half where that atom is much the lighter. The layer is held still too, so the stretch of a heavy atom's bond to one of its light atoms can be several times too low. The layer's copies are spectators, and whatever the equation names is added to them. Every structure has that same count, which stay whole on the slab but are arranged anew, and its energy is taken against the layer alone, as its own search arranged it, which needn't be the lowest way. What is added can squeeze the spectators into the rest of a small cell, which can cost more than on a wide face at this coverage. Only a metal atom that is added, bare or in a complex, may bond to spectators, and not if one of its ligands is their like. Any other bond to one counts as another species, and so as another step. Whether such a layer would form, or last at a process's temperature, isn't tested here. Each reactant and product is at its lowest found, in a cell of its own with the whole layer.", "the_layer_alone_in_rev-vdW-DF2": {"copies_by_their_bonds": {"C to 1 Ru (×2); O to 1 Ru; O to 2 Ru": 1, "O to 2 Ru (×2)": 1, "C to 1 Ru (×2); O to 1 Ru (×2)": 1}}, "search": "The learned potential PET-MAD began 18 scans and 40 guesses with the bonds half made, tried tops in 112 further arrangements of the spectators, and refined the lowest. DFT tried 3 of its lowest paths, and a lower one may exist. Moves between sites, of the spectators too, are taken to be faster than the step.", "known_errors": ["Against 15 barriers of small molecules on Ru, Rh, Ir and NiAl, derived from measurements (three are those of functionals that match molecular beams, one of them RPBE), the mean absolute error was 0.41 eV (46% of the mean size) in rev-vdW-DF2, 0.50 (55%) in r²SCAN+rVV10, 0.35 (39%) in optB88-vdW and 0.16 (18%) in RPBE. On average rev-vdW-DF2 put the 7 from the gas 0.56 eV (77%) too low, the 5 splittings on the surface 0.29 eV (31%) too low and the 3 recombinations 0.28 eV (22%) too high. In rev-vdW-DF2, 29 differences between them of over 0.2 eV (0.87 on average) were 58% off, and 86% had the right sign. So rev-vdW-DF2 missed our pass mark (0.2 eV and 25%, with differences under 50% off and 85% right in sign). RPBE met it. Trends between faces are barely tested. No measured case had a halogen, a precursor or a large ligand, or was on Mo or a silicide.", "That check is of clean faces. Among spectators only two values were checked, water's binding among O on Ru and CO's barrier to burning among O on Rh (with 0.44 of a layer, against the measured 0.5), and the mean absolute error was 0.18 eV (20% of the mean size) in rev-vdW-DF2, 0.33 (37%) in r²SCAN+rVV10, 0.18 (21%) in optB88-vdW and 0.27 (30%) in RPBE. These are too few for a pass.", "A lower arrangement may exist. A fragment that is no step's reactant has seldom had such a start.", "Of 161 random states and tops on covered faces, a search twice as long from another seed found one lower by over 0.1 eV for 29 (18%), by 1.12 eV at most, and only a higher one for 25. It found one for 1 of the 2 that had none.", "In 14 random cases with no spin in the narrower cells, VASP's r²SCAN+rVV10 gave the saddles' heights over their two ends within 0.008 eV of this program's on average (1.0% of their mean size), and 0.04 eV at worst."], "outcome": "The top is a saddle that was converged on DFT's forces, with a negative curvature along its mode. DFT relaxations from its two sides gave the structures before and after it. Those could stop at 0.05 eV/Å, so either may be a shelf and no true minimum.", "top_above_the_reactants_eV": {"covered": {"rev-vdW-DF2": 1.95, "r²SCAN+rVV10": 2.08, "optB88-vdW": 1.87, "RPBE": 1.91, "range": "0.21 eV, 11% of their mean size (0.21 eV without RPBE)"}, "clean": {"rev-vdW-DF2": 1.18, "r²SCAN+rVV10": 1.24, "optB88-vdW": 1.22, "RPBE": 1.31}}, "top_above_the_free_molecule_eV": {"covered": {"rev-vdW-DF2": 0.47, "r²SCAN+rVV10": 0.39, "optB88-vdW": 0.44, "RPBE": 1.39, "range": "1.00 eV, 149% of their mean size (0.08 eV without RPBE)", "signs": "agree"}, "clean": {"rev-vdW-DF2": 0.16, "r²SCAN+rVV10": 0.04, "optB88-vdW": 0.18, "RPBE": 0.9}}, "top_above_the_products_eV": {"covered": {"rev-vdW-DF2": 2.97, "r²SCAN+rVV10": 3.22, "optB88-vdW": 2.85, "RPBE": 2.76, "range": "0.46 eV, 16% of their mean size (0.37 eV without RPBE)"}, "clean": {"rev-vdW-DF2": 2.53, "r²SCAN+rVV10": 2.73, "optB88-vdW": 2.53, "RPBE": 2.58}}, "reaction_energy_eV": {"covered": {"rev-vdW-DF2": -1.02, "r²SCAN+rVV10": -1.13, "optB88-vdW": -0.98, "RPBE": -0.86, "range": "0.27 eV, 27% of their mean size (0.15 eV without RPBE)", "signs": "agree"}, "clean": {"rev-vdW-DF2": -1.35, "r²SCAN+rVV10": -1.49, "optB88-vdW": -1.31, "RPBE": -1.27}}, "rise_of_the_top_from_the_clean_face_eV": {"rev-vdW-DF2": 0.31, "r²SCAN+rVV10": 0.34, "optB88-vdW": 0.26, "RPBE": 0.49, "range": "0.23 eV, 66% of their mean size (0.08 eV without RPBE)", "signs": "agree"}, "rates": {"about": "By transition-state theory, at kT/h over the highest in free energy of the top and the two sides, with no tunnelling, diffusion or count of equivalent paths. Where two fragments meet, a constant is per site, and is to be multiplied by both coverages. The adsorbate's atoms vibrate harmonically on a rigid slab, with imaginary modes and those under 50 cm⁻¹ raised to that, which understates the entropy of what is loosely bound. They leave out the layer's own vibrations and the entropy of its arrangements.", "°C": [200, 300, 400], "forward": {"rev-vdW-DF2_zero_point_change_to_the_top_eV": -0.13, "rev-vdW-DF2_prefactor_over_the_top_at_300_°C_per_s": "3.9e+12", "log10_rate_constant_per_s": {"rev-vdW-DF2": [-6.9, -3.4, -1.0], "r²SCAN+rVV10": [-8.3, -4.6, -2.0], "optB88-vdW": [-6.0, -2.7, -0.4], "RPBE": [-6.4, -3.0, -0.6], "range": [2.3, 1.9, 1.6], "range_without_RPBE": [2.3, 1.9, 1.6]}}, "backward": {"rev-vdW-DF2_zero_point_change_to_the_top_eV": 0.04, "rev-vdW-DF2_prefactor_over_the_top_at_300_°C_per_s": "6.6e+12", "log10_rate_constant_per_s": {"rev-vdW-DF2": [-19.2, -13.6, -9.7], "r²SCAN+rVV10": [-21.9, -15.8, -11.6], "optB88-vdW": [-17.9, -12.6, -8.8], "RPBE": [-17.0, -11.8, -8.2], "range": [4.9, 4.0, 3.4], "range_without_RPBE": [4.0, 3.2, 2.8]}}, "from_the_gas": {"about": "Of an ideal gas that is trapped at every collision, and then either leaves or takes this step, on 15 sites a nm². It assumes a free way to where the path begins, which may be a ready hole in the layer, so the real chance may be orders of magnitude lower.", "collisions_per_site_and_s_at_10_Pa": [14000.0, 13000.0, 12000.0], "log10_chance_per_collision_if_the_way_in_is_free": {"rev-vdW-DF2": [-8.5, -7.6, -6.9], "r²SCAN+rVV10": [-7.6, -6.8, -6.3], "optB88-vdW": [-8.2, -7.3, -6.7], "RPBE": [-18.3, -15.7, -13.8], "range": [10.7, 8.9, 7.5], "range_without_RPBE": [0.9, 0.8, 0.6]}}}, "in_rev-vdW-DF2": {"apart": {"CH3OH*": "O to 1 Ru", "CH3*": "C to 2 Ru", "OH*": "O to 2 Ru"}, "along_the_path": {"before": {"eV_against_the_top_on_the_structures_mesh": -1.5, "parting_C1–O5_Å": 1.45, "bonded": "O to 1 Ru"}, "top": {"eV_against_the_top_on_the_structures_mesh": 0.0, "parting_C1–O5_Å": 1.94, "bonded": "C to 1 Ru; O to 1 Ru"}, "after": {"eV_against_the_top_on_the_structures_mesh": -2.09, "parting_C1–O5_Å": 3.02, "bonded": "C to 2 Ru; O to 2 Ru"}}, "at_the_top": {"bonds_to_the_slab_Å": {"C1–Ru(s)": [2.34], "O5–Ru(s)": [2.06]}, "own_bonds_Å": {"C1–H2": 1.11, "C1–H3": 1.09, "C1–H4": 1.09, "O5–H6": 0.99}, "bader_charge_e": -0.18, "bader_charges_e": {"C1": -0.03, "H2": 0.09, "H3": 0.05, "H4": 0.05, "O5": -0.92, "H6": 0.57}, "work_function_eV": {"the_layer_alone": 4.04, "with_it": 3.88}, "wavenumbers_cm-1": "576i 91 116 148 235 277 425 670 793 823 968 1123 1332 1378 2788 3050 3126 3336", "to_the_nearest_spectators_Å": ["H6–O(l) 1.97", "H2–O(l) 2.48", "O5–C(l) 4.27"], "structure_Å": "C1 0.00 0.00 2.05; H2 -0.76 -0.30 1.30; H3 -0.18 0.98 2.49; H4 0.18 -0.79 2.78; O5 1.91 0.24 1.85; H6 2.23 -0.68 2.07; Ru(s) 1.08 0.07 -0.02; O(l) 2.54 -2.62 1.97; O(l) -2.85 -1.63 1.11; C(l) 5.50 2.32 2.87"}}, "notes": ["Some of the clean face's values are from a cell of another width."], "run_times": ["a search for a fragment's layers with the learned potential PET-MAD (240 atoms): 7,437 s on 16 vCPUs (AMD EPYC).", "anneals by molecular dynamics, and relaxations with a learned potential, and not DFT (142 atoms): 126 s on one shared H100.", "relaxations with a learned potential, and not DFT (142 atoms): 3 s on one shared H100.", "rev-vdW-DF2 relaxation of a slab in our DFT code, 4 runs (142 atoms): 330 to 714 s each on 16 vCPUs (AMD EPYC).", "rev-vdW-DF2 single point on a slab in our DFT code, with a search for lower electronic states, 4 runs (142 to 148 atoms): 78 to 1,336 s each on 16 vCPUs (AMD EPYC, Intel Xeon).", "a search for a fragment's poses with the learned potential PET-MAD (106 atoms): 294 s on 16 vCPUs (Intel Xeon).", "a search for a step's saddles with the learned potential PET-MAD, 2 runs (106 to 148 atoms): 3,704 to 4,394 s each on 16 vCPUs (AMD EPYC, Intel Xeon).", "a search for a fragment's poses among spectators with the learned potential PET-MAD (148 atoms): 1,062 s on 16 vCPUs (AMD EPYC).", "rev-vdW-DF2 search for a saddle and its ends in our DFT code, with the learned potential PET-MAD choosing the steps (148 atoms): 3,163 s on 16 vCPUs (Intel Xeon).", "r²SCAN+rVV10 single point on a slab in our DFT code, with a search for lower electronic states, 2 runs (142 to 148 atoms): 308 to 1,121 s each on 16 vCPUs (AMD EPYC, Intel Xeon).", "optB88-vdW single point on a slab in our DFT code, with a search for lower electronic states, 2 runs (142 to 148 atoms): 94 to 242 s each on 16 vCPUs (AMD EPYC, Intel Xeon).", "RPBE single point on a slab in our DFT code, with a search for lower electronic states, 2 runs (142 to 148 atoms): 64 to 86 s each on 16 vCPUs (AMD EPYC, Intel Xeon).", "rev-vdW-DF2 force constants of an adsorbate by finite differences in our DFT code (148 atoms): 2,773 s on 16 vCPUs (Intel Xeon)."]}